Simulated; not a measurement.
{"formula": "Sr2BiAuO6", "space_group": "C2/m", "property": "effective masses", "method": {"name": "r²SCAN without spin–orbit coupling or phonons, as the bare bands' conductivity masses, averaged over each edge's carriers at 300 K", "program": "The DFT code and BoltzTraP2 26.3.1"}, "notes": ["A carrier's mass is the harmonic mean over directions.", "The distance to the next band is the least at one k-point, among the states within 0.1 eV of the edge.", "Spin–orbit coupling on its heavy atoms can change the masses markedly.", "Values are capped at 50 mₑ. A heavier mass is only rough, and the interpolation's noise can make it far too light.", "Coordinates of k are in the reciprocal axes of the conventional cell.", "The remaining notes are on the crystal's structure and ground state.", "In our tests on compounds of Rh, Ir, Pd, Pt or Au with oxygen or a halogen, the gap in r²SCAN was typically 30 to 50% narrower than HSE06's, which may itself be too wide."], "caution": "Some of these results are doubtful; see the notes after them.", "structure": {"cell": {"a": 11.363, "b": 5.587, "c": 5.153, "beta": 112.33}, "sites": [["Sr", "4i", 0.2609, 0, 0.7898], ["Bi", "2a", 0, 0, 0], ["Au", "2d", 0, 0.5, 0.5], ["O", "4i", 0.1846, 0, 0.2775], ["O", "8j", 0.0786, 0.2607, 0.8018]], "relaxed_in": "r²SCAN", "starting_structure": "a calculated one from the Alexandria database"}, "values": {"electron_mass_mₑ": 1.9, "electron_masses_by_direction_mₑ": {"at 11° from a": 1.4, "along b": 1.9, "at 11° from the normal to the ab plane": 2.6}, "electron_density_of_states_mass_mₑ": 2.5, "effective_density_of_conduction_states_at_300_K_per_cm3": 9.9e+19, "conduction_bottom_at": "Γ", "distance_to_the_next_conduction_band_eV": 1.03, "hole_mass_mₑ": 3.4, "hole_masses_by_direction_mₑ": {"along b": 1.8, "along c": 3.2, "normal to the bc plane": "over 50"}, "hole_density_of_states_mass_mₑ": 6.5, "effective_density_of_valence_states_at_300_K_per_cm3": 4.1e+20, "valence_top_at": "zone-boundary point k = (0.5, 0.5, −0.5)", "distance_to_the_next_valence_band_eV": 0.28}, "ground_state": {"method": "r²SCAN", "program": "dft", "energy_above_hull_meV_per_atom": 38, "magnetic_order": "none"}, "notes_on_the_results": {"notes": ["Holes, whose edge lies at the zone-boundary point k = (0.5, 0.5, −0.5): 1.77 mₑ along b, 3.19 along c and 110 normal to the bc plane, with a harmonic mean of 3.38. Their density-of-states mass, with all bands and valleys, is 6.48 mₑ. At the edge's own wavevector, the next band lies 0.33 eV lower. Among the states within 0.1 eV of the edge, that vertical distance falls to about 0.28 eV."], "on_the_method": {"known_error": "We have no test on bands as narrow as its holes', whose masses depend strongly on the functional, and whose real carriers often hop as small polarons."}}, "run_times": {"this_property": ["r²SCAN single point with band energies (10 atoms, 60 k-points, bands at 112 k-points): 15 s on 4 vCPUs (AMD EPYC).", "r²SCAN single point with band energies, 4 runs (10 atoms, 60 k-points): from 10 s (bands at 287 k-points) to 15 s (bands at 320 k-points) on 16 vCPUs (AMD EPYC), summing to 48 s.", "BoltzTraP2, band interpolation and Boltzmann transport (10 atoms, 3 bands, 630 irreducible k-points): 13 s on 4 vCPUs (AMD EPYC).", "Together these used 15 vCPU-minutes."]}}